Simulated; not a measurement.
{"formula": "BP3N6", "space_group": "P2_1/c", "property": "electronic permittivity and Born charges", "method": {"name": "HSE06 perturbation theory, with the ions held, on the structure from r²SCAN", "program": "dft", "known_error": "In our tests of HSE06 on 19 crystals without moments, the electronic permittivity was typically 2% from the measured one, and at worst 35% too low."}, "notes": ["The indices and the reflectance, at normal incidence, hold well below the gap and above the vibrations, and the polarisability is by Clausius and Mossotti's relation. A single permittivity is a mean over directions, and the single index and the reflectance follow from the mean electronic permittivity. The principal indices are listed lowest first, and the birefringence is their spread.", "Tensors have x along a and y in the plane of a and b, and a Born tensor is that of the atom at its site's listed position, with a row for each direction of the field. An element's sites are numbered in the structure's order.", "The structure's stability wasn't tested in HSE06.", "The remaining notes are on the crystal's structure and ground state.", "The gap in r²SCAN is typically 20 to 30% too narrow, by our tests."], "values": {"electronic_permittivity": 4.16, "refractive_index": 2.04, "principal_refractive_indices": [2.008, 2.043, 2.072], "birefringence": 0.064, "reflectance_below_the_gap": 0.117, "electronic_polarisability_Å3_per_formula_unit": 11.7, "electronic_permittivity_tensor": [[4.28, 0, 0.06], [0, 4.17, 0], [0.06, 0, 4.05]], "born_charges_e": [{"site": "B", "mean": 2.48, "tensor": [[2.39, 0.08, -0.17], [-0.01, 2.37, 0], [-0.15, -0.26, 2.67]]}, {"site": "P1", "mean": 3.98, "tensor": [[4.38, -0.05, 0.22], [0.01, 3.71, -0.38], [-0.81, 0.14, 3.85]]}, {"site": "P2", "mean": 3.54, "tensor": [[3.57, 0.43, 0.62], [0.04, 3.96, -0.16], [1.07, 0.65, 3.1]]}, {"site": "P3", "mean": 4.06, "tensor": [[4.52, -0.08, -0.64], [0.29, 3.95, 0.59], [-0.03, -0.39, 3.7]]}, {"site": "N1", "mean": -2.41, "tensor": [[-1.61, 0.57, -0.21], [0.41, -2.69, -0.08], [0.13, -0.29, -2.93]]}, {"site": "N2", "mean": -2.22, "tensor": [[-2.56, 0.23, 0.37], [0.12, -1.55, 0.2], [0.14, 0.45, -2.55]]}, {"site": "N3", "mean": -2.4, "tensor": [[-2.79, 0.29, -0.68], [0.03, -2.53, -0.3], [-0.6, -0.34, -1.88]]}, {"site": "N4", "mean": -2.2, "tensor": [[-1.66, 0.47, -0.23], [0.53, -2.99, 0.78], [-0.43, 0.74, -1.95]]}, {"site": "N5", "mean": -2.46, "tensor": [[-3.69, 0.08, 1.16], [-0.04, -1.46, -0.1], [1.31, 0.03, -2.23]]}, {"site": "N6", "mean": -2.36, "tensor": [[-2.53, 0.27, -0.44], [-0.05, -2.76, -0.53], [-0.63, -0.41, -1.78]]}]}, "structure": {"cell": {"a": 5.045, "b": 4.551, "c": 17.39, "beta": 106.4}, "sites": [["B", "4e", 0.2147, 0.0911, 0.3766], ["P", "4e", 0.0441, 0.0947, 0.2058], ["P", "4e", 0.2157, 0.6133, 0.036], ["P", "4e", 0.4602, 0.0888, 0.1181], ["N", "4e", 0.0548, 0.5543, 0.7946], ["N", "4e", 0.0757, 0.0154, 0.443], ["N", "4e", 0.2255, 0.068, 0.8578], ["N", "4e", 0.2878, 0.5559, 0.5372], ["N", "4e", 0.3298, 0.0498, 0.1902], ["N", "4e", 0.4909, 0.0566, 0.5947]], "relaxed_in": "r²SCAN", "starting_structure": "a calculated one from the Open Quantum Materials Database"}, "ground_state": {"method": "r²SCAN", "program": "dft", "energy_above_hull_meV_per_atom": 11, "magnetic_order": "none"}, "run_times": {"this_property": ["HSE06 single point (40 atoms, 12 k-points): 77 s on 16 vCPUs (Intel Xeon).", "HSE06 DFPT permittivity and Born charges with their ground state (40 atoms, 12 k-points, further k-points of its own for the field's response): 67 s on 16 vCPUs (AMD EPYC).", "Together these used 38 vCPU-minutes."]}}